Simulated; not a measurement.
{"formula": "AgBiSeF2", "space_group": "Cmcm", "property": "Bader charges", "method": {"name": "r²SCAN, with Bader's analysis of the density", "program": "our DFT code", "known_error": "In our tests on over 100 crystals, our DFT code's and VASP's mean charges of an element differed by 0.01 e in the median, and by about 0.3 e at most, in perchlorates, where our DFT code's match a calculation with all the electrons."}, "notes": ["A Bader charge is not an oxidation state: in a salt it's usually smaller, and in an alloy it also counts how the atoms share the space.", "Our own script averages the atoms' charges, and gives any maximum of the density on a bond between two like atoms of a non-metal or metalloid to those atoms.", "The values leave out spin–orbit coupling.", "The remaining notes are on the crystal's structure and ground state.", "r²SCAN puts Cu's and Ag's filled d levels too high, so such a compound's gap is typically 1 to 2 eV too narrow, and can close.", "With spin–orbit coupling a gap in r²SCAN is usually too narrow, so it needn't be nearer the real one than the gap without."], "values": {"mean_charges_e": {"Ag": 0.31, "Bi": 1.89, "Se": -0.62, "F": -0.79}, "mean_basin_volumes_Å3": {"Ag": 31.3, "Bi": 19.8, "Se": 27.9, "F": 14.4}}, "structure": {"cell": {"a": 3.932, "b": 15.316, "c": 7.216}, "sites": [["Ag", "4a", 0, 0, 0], ["Bi", "4c", 0, 0.2597, 0.25], ["Se", "4c", 0, 0.8921, 0.25], ["F", "8f", 0, 0.3001, 0.5636]], "relaxed_in": "r²SCAN", "starting_structure": "a calculated one from the Open Quantum Materials Database"}, "ground_state": {"method": "r²SCAN", "program": "our DFT code", "energy_above_hull_meV_per_atom": 104, "magnetic_order": "none"}, "run_times": {"this_property": ["Our DFT code, r²SCAN single point with Bader charges (10 atoms, 200 k-points): 21 s on 4 vCPUs (AMD EPYC)."]}}